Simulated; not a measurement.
{"material": "amorphous C₈₆Si₁₄ at 2.152 g/cm³", "family": "covalent amorphous films", "design": {"base": "C", "second": "Si", "second_percent": 14, "third": null, "third_percent": 0, "fourth": null, "fourth_percent": 0, "packing": 70}, "nominal_atomic_percent": {"C": 86.0, "Si": 14.0}, "method": "One cell of this glass, which learned potentials quenched from the melt and DFT then relaxed. One cell's values scatter about the glass's. Springs hindered gas molecules from forming while it was hot, and where there is Si they also hinder any O from bonding to C or H. The density is an input. So fast a quench leaves far more dangling bonds than a real film has, and the composition may really crystallise or unmix. VASP then calculated the cells in r²SCAN+rVV10 at one k-point, without spin. A cell counts as relaxed if no force is over 0.15 eV/Å. A learned potential proposes how the ions follow a strain or a field, and directions in which it slides are pinned. That can leave one cell's modulus a fifth too high. The moduli are Voigt's averages, an upper bound. Neighbours are counted within 0.4 Å of the sum of their covalent radii but not across four-membered rings, and their means are over the atoms other than hydrogen. The mean bond length averages each kind of bond's median, and leaves out bonds to hydrogen. The formation energy is from the elements' crystals and molecules, whose runs had their own cutoff and k-meshes, with no correction. The electrons' responses are plain r²SCAN's. The spectrum is of independent electrons on a finer mesh, with the empty bands raised by HSE06's shift. The index is at 633 nm, from ε∞ in a finite field, with that spectrum's dispersion. A defect's absorption can pull a cell's index below √ε∞.", "check_against_measurements": {"summary": "Against measurements on deposited films, at their measured densities, this method's mean error, and its root-mean-square error in a change, were: Young's modulus 15% high and 31% (9 cases, and 4 with no value); index 31% high and 76% (10 cases, and 7 with no value); dielectric constant κ 4% low and 23% (13 cases, and 1 with no value). Over amorphous materials of all sorts, they were 1% high and 2% for 50 bond lengths, and 1% high and 13% for 53 coordination numbers. The index did no better than predicting no change. No formation energy or thermal conductivity was compared.", "properties": {"Young's modulus": {"bar": "missed, with an error in a change of 31%, against a bar of 22% and 143% for predicting no change", "least_change_taken_as_resolved": "37%"}, "dielectric constant κ": {"bar": "missed, with an error in a change of 23%, against a bar of 15% and 40% for predicting no change", "least_change_taken_as_resolved": "27%"}, "mean bond length": {"bar": "missed, with an error in a change of 2.7% among films, against a bar of 2% and 22% for predicting no change", "least_change_taken_as_resolved": "4%"}, "mean coordination number": {"bar": "missed, with an error in a change of 13% (15% among films), against a bar of 10% and 69% for predicting no change", "least_change_taken_as_resolved": "17%"}}, "failed": {"refractive index": "an error in a change of 76%, against a bar of 3.5% and 18% for predicting no change"}}, "atoms_in_the_cell": {"C": 86, "Si": 14}, "density_g_per_cm3": 2.152, "youngs_modulus_gpa": 211.821, "mean_coordination": 3.24, "mean_bond_length_angstrom": 1.617, "formation_energy_ev_per_atom": 0.534, "pressure_gpa": -6.819, "bulk_modulus_gpa": 133.714, "shear_modulus_gpa": 85.689, "hse06_gap_between_levels_at_gamma_ev": 0.384, "failures": ["It gave no response to a field. Its gap in r²SCAN is under 0.25 eV, which is too narrow for a finite field."], "structure_from_the_learned_potential": {"cubic_cell_side_angstrom": 10.324, "positions_angstrom": {"C": [[8.399, 9.963, 0.208], [4.645, 8.498, 7.532], [0.002, 0.232, 1.579], [5.77, 6.821, 3.036], [4.698, 10.184, 1.374], [8.034, 0.985, 5.11], [10.309, 6.768, 3.916], [5.307, 1.571, 7.666], [4.865, 0.545, 8.549], [2.751, 3.38, 3.264], [2.872, 5.311, 9.704], [7.801, 6.866, 1.066], [0.386, 0.08, 9.476], [6.623, 4.363, 7.243], [3.082, 7.699, 5.679], [4.226, 9.959, 5.441], [6.529, 1.392, 6.847], [4.482, 4.848, 5.939], [9.684, 6.701, 2.592], [4.823, 6.641, 4.118], [5.372, 9.436, 8.454], [1.563, 8.05, 5.47], [6.148, 7.351, 9.638], [3.545, 7.253, 4.292], [6.197, 8.922, 9.41], [10.31, 0.789, 4.067], [6.173, 10.105, 1.233], [8.781, 0.534, 3.986], [9.551, 2.937, 5.368], [6.679, 0.648, 5.636], [1.276, 7.414, 4.148], [4.945, 3.195, 1.896], [2.27, 0.27, 1.032], [1.092, 3.247, 9.345], [8.461, 3.88, 8.93], [7.571, 3.439, 7.936], [4.455, 10.296, 2.745], [0.119, 3.493, 1.237], [0.694, 0.446, 2.78], [1.293, 3.987, 8.095], [5.267, 5.867, 5.219], [3.85, 0.729, 9.518], [1.79, 5.183, 0.275], [8.223, 6.82, 2.395], [6.573, 6.122, 5.637], [7.638, 2.236, 7.063], [8.847, 5.312, 8.976], [4.835, 6.804, 9.26], [8.558, 2.054, 5.954], [8.153, 0.137, 2.721], [3.927, 6.148, 10.167], [2.505, 7.245, 3.359], [2.757, 4.603, 8.307], [6.752, 0.015, 2.553], [1.185, 0.706, 8.384], [6.948, 9.724, 0.132], [5.37, 6.89, 1.679], [3.977, 6.595, 1.242], [3.062, 0.036, 4.706], [4.358, 7.188, 8.022], [2.708, 6.679, 1.994], [0.142, 6.448, 1.467], [7.502, 6.623, 4.741], [2.079, 0.353, 2.458], [1.279, 0.852, 7.014], [6.189, 3.104, 1.49], [0.966, 4.006, 0.201], [3.383, 3.13, 8.067], [3.621, 0.133, 0.47], [4.025, 8.82, 6.309], [4.697, 2.856, 7.563], [7.395, 3.034, 1.16], [1.557, 6.143, 1.329], [5.592, 0.065, 4.92], [5.321, 3.959, 6.843], [3.852, 3.288, 2.506], [0.011, 2.352, 4.322], [7.18, 6.814, 3.39], [9.352, 9.858, 9.421], [5.664, 0.014, 3.505], [8.932, 0.046, 1.492], [7.007, 5.692, 6.927], [3.19, 0.208, 3.321], [9.769, 4.426, 5.762], [0.923, 0.211, 0.463], [6.453, 6.996, 0.725]], "Si": [[10.224, 5.075, 7.499], [9.169, 6.339, 5.357], [0.33, 7.358, 6.848], [2.454, 1.899, 9.156], [3.347, 6.069, 6.996], [0.816, 5.046, 4.573], [7.599, 6.661, 8.332], [8.93, 3.112, 0.324], [9.344, 8.245, 8.539], [0.848, 3.393, 2.977], [1.312, 10.183, 5.41], [1.951, 2.69, 6.721], [9.329, 6.572, 10.3], [2.918, 4.032, 5.022]]}}, "structure_relaxed_by_dft": {"cubic_cell_side_angstrom": 10.324, "positions_angstrom": {"C": [[8.371, 9.965, 0.199], [4.622, 8.512, 7.522], [10.309, 0.173, 1.567], [5.776, 6.859, 3.047], [4.681, 10.204, 1.36], [8.014, 0.988, 5.111], [10.319, 6.757, 3.905], [5.301, 1.574, 7.686], [4.833, 0.555, 8.545], [2.92, 3.389, 3.282], [2.875, 5.293, 9.714], [7.803, 6.888, 1.065], [0.378, 0.007, 9.457], [6.619, 4.367, 7.226], [3.081, 7.71, 5.676], [4.196, 9.989, 5.435], [6.516, 1.368, 6.87], [4.433, 4.894, 6.004], [9.694, 6.697, 2.583], [4.821, 6.644, 4.127], [5.341, 9.452, 8.45], [1.556, 8.052, 5.482], [6.139, 7.382, 9.639], [3.524, 7.257, 4.291], [6.167, 8.931, 9.399], [10.263, 0.809, 4.028], [6.147, 10.113, 1.228], [8.754, 0.523, 3.979], [9.575, 2.927, 5.373], [6.66, 0.647, 5.644], [1.274, 7.411, 4.142], [5.177, 3.129, 1.992], [2.245, 0.266, 1.027], [1.004, 3.202, 9.417], [8.458, 3.92, 8.9], [7.585, 3.46, 7.904], [4.426, 0.011, 2.736], [0.203, 3.489, 1.32], [0.664, 0.452, 2.762], [1.249, 3.985, 8.122], [5.249, 5.851, 5.209], [3.786, 0.732, 9.507], [1.799, 5.204, 0.286], [8.217, 6.818, 2.398], [6.554, 6.116, 5.621], [7.628, 2.232, 7.057], [8.826, 5.367, 8.94], [4.828, 6.819, 9.254], [8.551, 2.043, 5.958], [8.13, 0.113, 2.723], [3.931, 6.137, 10.168], [2.51, 7.264, 3.345], [2.695, 4.589, 8.328], [6.727, 0.009, 2.55], [1.17, 0.627, 8.351], [6.925, 9.731, 0.122], [5.374, 6.933, 1.682], [3.978, 6.616, 1.232], [3.039, 0.054, 4.7], [4.315, 7.204, 8.037], [2.71, 6.721, 1.964], [0.133, 6.476, 1.45], [7.502, 6.639, 4.757], [2.051, 0.406, 2.45], [1.283, 0.826, 6.991], [6.387, 2.99, 1.447], [0.995, 4.014, 0.251], [3.35, 3.128, 8.059], [3.596, 0.152, 0.46], [4.015, 8.828, 6.31], [4.693, 2.876, 7.575], [7.545, 2.884, 0.976], [1.559, 6.173, 1.311], [5.564, 0.079, 4.91], [5.295, 3.957, 6.849], [4.055, 3.238, 2.552], [0.061, 2.333, 4.359], [7.188, 6.824, 3.394], [9.318, 9.863, 9.403], [5.633, 0.035, 3.496], [8.913, 0.01, 1.493], [6.957, 5.704, 6.934], [3.168, 0.272, 3.313], [9.749, 4.447, 5.768], [0.916, 0.139, 0.454], [6.451, 7.033, 0.735]], "Si": [[10.198, 5.066, 7.519], [9.171, 6.326, 5.355], [0.353, 7.34, 6.864], [2.376, 1.888, 9.152], [3.268, 6.076, 7.024], [0.849, 5.051, 4.624], [7.582, 6.704, 8.324], [9.161, 3.017, 0.164], [9.276, 8.271, 8.48], [0.974, 3.384, 3.041], [1.275, 10.141, 5.398], [1.935, 2.704, 6.752], [9.317, 6.617, 10.283], [2.961, 4.007, 5.04]]}}, "run_times": ["melt and quenches on learned NEPs in LAMMPS, and an anneal on PET-MAD-S 1.6, 6 runs (100 atoms): 5,088 to 7,277 s each on 4 vCPUs (AMD EPYC).", "r²SCAN+rVV10 relaxation in VASP, 5 runs (100 atoms): 422 to 776 s each on 16 vCPUs (AMD EPYC, Intel Xeon).", "a step, with no result, 3 runs: 52 to 3,837 s each on 16 vCPUs (AMD EPYC).", "r²SCAN+rVV10 elastic constants in VASP, 5 runs (100 atoms): 799 to 1,055 s each on 16 vCPUs (AMD EPYC).", "HSE06 levels in VASP, 3 runs (100 atoms): 81 to 161 s each on 16 vCPUs (AMD EPYC).", "r²SCAN optical spectrum in VASP, 3 runs (100 atoms): 358 to 431 s each on 16 vCPUs (AMD EPYC)."]}